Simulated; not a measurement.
{"property": "adsorption energy", "adsorbate": "phenol", "adsorbate_name": "phenol", "adsorbate_formula": "C6H6O", "surface": "α-quartz SiO₂(0001) with 9.7 geminal silanols per nm²", "series": ["Adsorption of water and the alcohols, ROH, on α-quartz SiO₂(0001) with 9.7 geminal silanols per nm², changing the group R", "Adsorption of substituted benzenes on α-quartz SiO₂(0001) with 9.7 geminal silanols per nm², changing the substituent", "Adsorption of phenol on hydroxylated SiO₂, changing its form and face"], "definition": "The energy of the slab with one adsorbate, less those of the relaxed clean slab and the free adsorbate, so that a negative one means binding. It has no zero-point, thermal or spin–orbit term.", "method": "Plane-wave PAW DFT, with a dipole correction and Gaussian smearing of 0.01 eV, extrapolated to none. r²SCAN+rVV10 relaxed the slabs at a cutoff of 570 eV with the Γ point. rev-vdW-DF2, RPBE-D3, HSE06-D3 and ωB97M-V are self-consistent single points on those structures, at 510 eV (570 for ωB97M-V). D3 is the dftd3 library's, with zero damping for RPBE and Becke–Johnson damping for HSE06. The free adsorbate is in a box, at Γ, relaxed from a conformer that the learned potential OrbMol chose. The DFT code's cutoffs are the middle of a smooth edge, and its single points have its search for lower electronic states. The slab's runs have no spin, and that with the adsorbate was tested for a magnetic state.", "slab": "The slab was cut from the bulk crystal, with five planes of Si. Its lowest layers are held at the bulk's places, and their cut bonds are capped with OH. Its top was annealed with the learned potential PET-MAD-S 1.6, and r²SCAN+rVV10 then chose among several forms. Its cell has 35 Si, 84 O and 28 H, and one adsorbate on one side, which is 0.70 per nm².", "search": "The learned potential PET-MAD with D3 and another learned potential proposed poses from 240 starts and 52 further moves. DFT took a few steps in 10 trials, and went on to relax 4. The search was for the whole molecule, and didn't look for its reactions, whose products may lie much lower. Starts were put in contact, so a barrier may lie between the gas and a structure here.", "known_errors": "Against 14 measured energies of small molecules on hydroxylated silica, r²SCAN+rVV10 failed our check. It missed them by 0.51 eV on average (95% of their mean), mostly binding too strongly, and changes between like cases by 0.30 eV (326%). The other methods' errors in the energies were 83% in rev-vdW-DF2, 78% in RPBE-D3, 101% in HSE06-D3 and 93% in ωB97M-V. All but one of those cases set a powder against the best site of a small patch of glass, which has deep hollows and strained Si. They leave out additions across a Si–O bond, by a rule made after the first results. On quartz, the one crystal, r²SCAN+rVV10's error was 5%. In 76 adsorptions of molecules on silicon and, less often, its oxide and nitride, mostly weak ones, the mean differences from our values corrected to CCSD(T) were 8% (0.05 eV) for r²SCAN+rVV10, 10% for rev-vdW-DF2, 12% for ωB97M-V, 15% for RPBE-D3 and 17% for HSE06-D3. In 70 random cases, two searches that were at least as thorough as this one differed by over 0.05 eV in five (by up to 1.2 eV, or about 50%), and in a sixth only one of them found a minimum with the molecule whole. So a lower structure is missed in a few per cent or more. In 25 cases, 1.3 to 2 times the area moved the energy by 0.02 eV on average (1%), and 0.19 at most. In 27 cases on nine crystalline faces, a slab half as thick again moved it by 0.01 eV on average (1%) and 0.08 at most, but on rutile TiO₂(110) the thickness moved it by up to 0.3 eV (12%).", "adsorption_energy_eV": {"r²SCAN+rVV10": -0.68, "rev-vdW-DF2": -0.62, "RPBE-D3": -0.52, "HSE06-D3": -0.71, "ωB97M-V": -0.64}, "agreement": "The 5 functionals agree on the sign. They span 0.19 eV, or 28% of r²SCAN+rVV10's value.", "log10_of_the_desorption_rate_per_s": {"about": "Only an estimate, which takes the binding energy for the barrier. Its prefactor of 1e16 per second is assumed, and could be off by two or three powers of ten. Each 0.1 eV of error in the energy is about another, and r²SCAN+rVV10 mostly binds too strongly, so the true rate is probably higher, and may lie outside the range. A reaction may come first.", "150 °C": {"r²SCAN+rVV10": 8, "range_over_the_functionals": [8, 10]}, "300 °C": {"r²SCAN+rVV10": 10, "range_over_the_functionals": [10, 11]}}, "in_r²SCAN+rVV10": {"geometry": {"about": "A bond here is a distance within 0.4 Å of the sum of two covalent radii, or 0.3 Å with H.", "binding": "No atom of it is within bonding distance of the surface. It donates 1 hydrogen bond and accepts 1 hydrogen bond.", "hydrogen_bonds_ang": [{"surface O–H···O": 1.62}, {"adsorbate O–H···O": 1.84}], "height_of_its_lowest_O_over_the_outermost_O_ang": 1.96, "its_most_changed_bonds_free_and_adsorbed_ang": {"O–H": [[0.962, 0.978]], "C–O": [[1.364, 1.377]]}, "largest_move_in_the_slab_but_for_H_ang": {"O": 0.39}, "shortest_distance_to_its_periodic_images_ang": 7.96}, "parts_of_the_energy_eV": {"straining_the_slab": 0.28, "straining_the_adsorbate": 0.04, "joining_the_two_in_those_shapes": -1.0}, "rVV10's_term_within_the_whole_eV": -0.27, "bader_charges_e": {"net_on_the_adsorbate's_atoms": 0.03, "at_its_closest_bonds_before_and_after": {"surface H (which had bonds to 1 O)": [0.64, 0.66], "adsorbate O (which had bonds to 1 C and 1 H)": [-1.15, -1.2], "adsorbate H (which had bonds to 1 O)": [0.58, 0.64], "surface O (which had bonds to 1 H and 1 Si)": [-1.5, -1.5]}}, "dipole_of_the_free_adsorbate_debye": 1.26, "shift_of_the_vacuum_level_on_adsorption_eV": -0.13, "other_relaxed_structures": [{"binding": "No atom of it is within bonding distance of the surface. It donates 1 hydrogen bond.", "energy_from_the_same_zero_eV": -0.54}], "structure": {"about": "In Å, from the slab's nearest atom, with z along the outward normal.", "cell_ang": [[12.878, 0.0, 0.0], [-6.439, 11.153, 0.0], [0.0, 0.0, 30.0]], "adsorbate": ["O -1.05 -0.56 1.10", "C -0.59 -1.76 1.60", "C 0.72 -1.79 2.06", "C 1.23 -2.98 2.57", "C 0.44 -4.13 2.61", "C -0.87 -4.08 2.15", "C -1.39 -2.89 1.64", "H -1.87 -0.66 0.58", "H 1.32 -0.90 2.02", "H 2.25 -3.01 2.92", "H 0.85 -5.06 2.99", "H -1.49 -4.96 2.17", "H -2.41 -2.85 1.28"], "nearest_atoms_of_the_slab": ["H 0.00 0.00 0.00", "O -2.95 -0.42 -0.90", "H -3.31 -1.32 -0.99", "O -3.47 -3.05 -0.84", "O 0.66 0.31 -0.67", "H -4.42 -3.29 -0.88", "H 0.34 -4.75 -0.67", "Si -3.43 0.88 -1.73", "H 1.65 -2.84 -0.82", "O -1.74 -5.16 -1.04", "Si -2.46 -3.92 -1.78", "H -2.14 -6.04 -0.88", "O 2.07 -1.98 -1.03", "O 1.29 -4.56 -0.73", "O -2.11 1.68 -2.21", "H 0.84 1.95 -0.82", "O -1.21 -2.98 -2.21", "Si 1.36 -0.70 -1.72", "O -4.32 1.89 -0.79"]}}, "orbital_levels_from_the_vacuum_eV": {"about": "A thin slab's edges differ from a thick crystal's, and may be those of either face. An empty level within 1.2 eV of the vacuum is left out.", "r²SCAN+rVV10": {"clean_slab_over_the_whole_zone": {"highest_filled": -8.37, "lowest_empty": -1.91}, "free_adsorbate": {"highest_filled": -5.7}, "with_the_adsorbate_on_the_mesh": {"highest_filled": -6.12, "lowest_empty": -1.78, "shares_of_those_on_the_adsorbate": [0.97, 0.02]}}, "HSE06": {"clean_slab_over_the_whole_zone": {"highest_filled": -9.29, "lowest_empty": -1.64}, "free_adsorbate": {"highest_filled": -6.21}, "with_the_adsorbate_on_the_mesh": {"highest_filled": -6.6, "lowest_empty": -1.5, "shares_of_those_on_the_adsorbate": [0.97, 0.02]}}}, "runs_below": "They are those on the slab with its adsorbate, and any that ran out of memory. The references' had like inputs, and are left out with their warnings. The first steps were stopped after six on purpose, which the DFT code can call a failure.", "run_times": ["relaxations with a learned potential, and not DFT (160 atoms): 40 s on one shared H100.", "search for poses with the learned potential PET-MAD-S 1.6.0 and D3 (160 atoms): 1,505 s on 16 vCPUs (Intel Xeon).", "r²SCAN+rVV10 first steps from several poses in the DFT code, 3 runs (160 atoms): 135 to 1,067 s each on 8 vCPUs (AMD EPYC, Intel Xeon).", "r²SCAN+rVV10 relaxation, 4 runs (160 atoms): 275 to 679 s each on 8 vCPUs (AMD EPYC, Intel Xeon).", "r²SCAN+rVV10 single point, 3 runs (160 atoms): 232 to 376 s each on 8 vCPUs (AMD EPYC, Intel Xeon).", "rev-vdW-DF2 and RPBE single points (160 atoms): 40 s on 8 vCPUs (AMD EPYC).", "HSE06 single point (160 atoms): 397 s on 8 vCPUs (AMD EPYC).", "ωB97M-V single point (160 atoms): 2,464 s on 8 vCPUs (Intel Xeon)."]}